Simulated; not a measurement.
{"formula": "Mo2RuSi", "space_group": "Immm", "property": "plasma frequency and Fermi velocity", "method": {"name": "r²SCAN", "program": "The DFT code and BoltzTraP2 26.3.1", "known_error": "In our tests on 28 metals, its plasma frequencies missed the measured ones by 13% in the median and were mostly too high, most of all in the magnets Fe and FeSn, at 1.7 and 2.6 times the measured."}, "notes": ["BoltzTraP2 interpolated the bands from 11647 irreducible k-points. The sums over the Fermi surface are at 300 K, without spin–orbit coupling. The plasma frequency is Drude's, unscreened. All electrons are taken to have one mean free path λ, which isn't calculated. Correlations that make electrons heavier are left out."], "values": {"plasma_frequency_eV": 5.74, "rms_fermi_velocity_1e5_m_per_s": 5.86, "resistivity_times_mean_free_path_1e-16_ohm_m2": 9.47, "lowest_plasma_frequency_eV": 3.83, "highest_plasma_frequency_eV": 6.5, "resistivity_times_mean_free_path_along_best_axis_1e-16_ohm_m2": 7.21, "resistivity_times_mean_free_path_along_worst_axis_1e-16_ohm_m2": 19.5}, "structure": {"cell": {"a": 3.113, "b": 4.148, "c": 8.695}, "sites": [["Mo", "4i", 0, 0, 0.2556], ["Ru", "2b", 0, 0.5, 0.5], ["Si", "2d", 0.5, 0, 0.5]], "relaxed_in": "r²SCAN", "starting_structure": "a calculated one from the Alexandria database"}, "ground_state": {"method": "r²SCAN", "program": "dft", "energy_above_hull_meV_per_atom": 90, "magnetic_order": "none"}, "notes_on_the_results": {"notes": ["The plasma frequency is 6.50 eV along b, 6.47 along a and 3.83 along c, with a root mean square of 5.74. On their own k-mesh, these sums have 0.51 states per eV and atom at the Fermi level.", "The resistivity times λ is 7.21 × 10⁻¹⁶ Ω m² along a, 7.88 along b and 19.5 along c, with a harmonic mean of 9.47."]}, "run_times": {"this_property": ["r²SCAN single point with band energies, 6 runs (4 atoms, 960 k-points): from 16 s (bands at 320 k-points) to 27 s (bands at 598 k-points) on 4 vCPUs (Intel Xeon), summing to 1.9 min.", "r²SCAN single point with band energies, 8 runs (4 atoms, 960 k-points): from 7 s (bands at 1,455 k-points) to 17 s (bands at 2,329 k-points) on 16 vCPUs, summing to 97 s.", "BoltzTraP2, band interpolation and Boltzmann transport, 3 runs (4 atoms, 5 bands): from 12 s (210 irreducible k-points) to 26 s (1,455 irreducible k-points) on 4 vCPUs (AMD EPYC), summing to 54 s.", "BoltzTraP2, band interpolation and Boltzmann transport, 2 runs (4 atoms, 5 bands): 55 s (4,232 irreducible k-points) and 8.0 min (11,647 irreducible k-points) on 32 vCPUs (AMD EPYC).", "Together these used 5.4 vCPU-hours."]}}